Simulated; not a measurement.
{"material": "amorphous Ca₀.₆Ti₀.₄O₁.₄ on 4H-SiC", "family": "amorphous insulators on GaN and silicon carbide", "design": {"channel": "4H-SiC", "host": "Ca", "guest": "Ti", "share": 0.4, "nitrogen": 0}, "what": "one periodic stack of amorphous Ca₀.₆Ti₀.₄O₁.₄ and 4H-SiC(0001), with two interfaces", "formula": "Ca25Ti17C120H24O71Si120", "method": "Quenched from the melt with the learned potential PET-MAD, and partly relaxed in r²SCAN with the channel's inner planes held. The barriers use this stack's line-up, HSE06 edges for the channel, and dielectric-dependent PBE0 edges for the vibrating glass. The channel is two mirrored halves, whose backs are capped with hydrogen and face each other across a gap.", "check_against_measurements": {"summary": "Barriers for holes were compared with 18 photoemission values from three groups, mostly of simple oxides on GaN. A change of insulator within one group's values was 0.63 eV off, against 1.03 eV for predicting no change, but among the metal oxides alone it was hardly better than predicting no change. Barriers for electrons failed the same check (1.6 eV off, no better than no change), and oxynitrides, the interface's own dipole and the other properties are unchecked.", "properties": {"barrier for holes": {"bar": "missed, with an error in a change of 0.63 eV, where 0.5 was allowed and predicting no change gives 1.03", "least_change_taken_as_resolved": "0.65 eV"}}, "failed": {"barrier for electrons": "an error in a change of 1.63 eV, against a bar of 0.50 and 1.60 for predicting no change"}}, "known_limit": "Against 12 measured cases on GaN and SiC, ten of this method's conduction edges were within about 0.8 eV, as often high as low. MgO's was about 3 eV too low, and that of an oxide of Al and Ti 1.5 eV too high. So a change in the barrier for electrons between insulators was no better than predicting none.", "caveats": ["By our own rule, a cell is partly crystallised if its cations' strongest Bragg peak is over half a perfect crystal's. Glassy ones have 0.15 to 0.4 of it, and some lie between.", "The hybrid's gaps of these glasses can miss those of real films by about 2 eV either way. Silica's is 9.9 eV against a measured 8.9 (Afanas'ev and Stesmans, 2000), and MgO's barriers on GaN are 2.3 eV for holes and 0.1 for electrons, against a measured 1.2 and 2.8 (Supardan and colleagues, 2019)."], "quench_ps": 13.8, "partly_crystallised": false, "strongest_bragg_peak_of_the_cations": 0.301, "barriers_ev": {"electrons": -0.879, "holes": 3.702}, "r2scan_gap_at_one_k_point_ev": 0.752, "largest_force_left_ev_angstrom": 0.118, "structure_from_learned_potential": {"lattice_angstrom": [[9.228, 5.328, 0.0], [-9.228, 5.328, 0.0], [0.0, 0.0, 47.755]], "sites_fractional": [["Si", 0.9995, 0.5076, 0.5753], ["Si", 0.1751, 0.8407, 0.5755], ["Si", 0.0004, 0.0011, 0.575], ["Si", 0.1654, 0.3359, 0.5747], ["Si", 0.3348, 0.6716, 0.5745], ["Si", 0.3358, 0.1745, 0.5719], ["Si", 0.4979, 0.5059, 0.5727], ["Si", 0.6651, 0.8359, 0.5729], ["Si", 0.5071, 0.0104, 0.5747], ["Si", 0.6642, 0.3376, 0.5733], ["Si", 0.8241, 0.6668, 0.5745], ["Si", 0.8354, 0.1765, 0.5752], ["C", 0.1675, 0.6712, 0.5613], ["C", 0.3372, 0.0067, 0.5608], ["C", 0.1645, 0.1684, 0.5607], ["C", 0.3311, 0.5027, 0.5607], ["C", 0.5004, 0.8386, 0.5607], ["C", 0.5015, 0.3406, 0.5595], ["C", 0.6638, 0.6701, 0.5595], ["C", 0.8346, 0.0056, 0.5619], ["C", 0.6705, 0.1749, 0.5605], ["C", 0.8318, 0.5038, 0.5612], ["C", 1.0, 0.8337, 0.5624], ["C", 0.0012, 0.3403, 0.5614], ["Si", 0.1666, 0.6673, 0.5218], ["Si", 0.3338, 0.0005, 0.5214], ["Si", 0.1656, 0.1666, 0.5213], ["Si", 0.3326, 0.5004, 0.5213], ["Si", 0.4997, 0.8341, 0.5214], ["Si", 0.5006, 0.3346, 0.5206], ["Si", 0.6662, 0.6671, 0.5207], ["Si", 0.8338, 0.0013, 0.5218], ["Si", 0.6675, 0.1681, 0.5213], ["Si", 0.8333, 0.5006, 0.5215], ["Si", 0.0001, 0.8332, 0.5221], ["Si", 0.0002, 0.3347, 0.5218], ["C", 0.1667, 0.5, 0.5081], ["C", 0.3333, 0.8333, 0.5081], ["C", 0.1667, 1.0, 0.5081], ["C", 0.3333, 0.3333, 0.5081], ["C", 0.5, 0.6667, 0.5081], ["C", 0.5, 0.1667, 0.5081], ["C", 0.6667, 0.5, 0.5081], ["C", 0.8333, 0.8333, 0.5081], ["C", 0.6667, 1.0, 0.5081], ["C", 0.8333, 0.3333, 0.5081], ["C", 0.0, 0.6667, 0.5081], ["C", 0.0, 0.1667, 0.5081], ["Si", 0.1667, 0.5, 0.4684], ["Si", 0.3333, 0.8333, 0.4684], ["Si", 0.1667, 1.0, 0.4684], ["Si", 0.3333, 0.3333, 0.4684], ["Si", 0.5, 0.6667, 0.4684], ["Si", 0.5, 0.1667, 0.4684], ["Si", 0.6667, 0.5, 0.4684], ["Si", 0.8333, 0.8333, 0.4684], ["Si", 0.6667, 1.0, 0.4684], ["Si", 0.8333, 0.3333, 0.4684], ["Si", 0.0, 0.6667, 0.4684], ["Si", 0.0, 0.1667, 0.4684], ["C", 0.1667, 0.6667, 0.4552], ["C", 0.3333, 0.0, 0.4552], ["C", 0.1667, 0.1667, 0.4552], ["C", 0.3333, 0.5, 0.4552], ["C", 0.5, 0.8333, 0.4552], ["C", 0.5, 0.3333, 0.4552], ["C", 0.6667, 0.6667, 0.4552], ["C", 0.8333, 0.0, 0.4552], ["C", 0.6667, 0.1667, 0.4552], ["C", 0.8333, 0.5, 0.4552], ["C", 0.0, 0.8333, 0.4552], ["C", 0.0, 0.3333, 0.4552], ["Si", 0.1667, 0.6667, 0.4157], ["Si", 0.3333, 0.0, 0.4157], ["Si", 0.1667, 0.1667, 0.4157], ["Si", 0.3333, 0.5, 0.4157], ["Si", 0.5, 0.8333, 0.4157], ["Si", 0.5, 0.3333, 0.4157], ["Si", 0.6667, 0.6667, 0.4157], ["Si", 0.8333, 0.0, 0.4157], ["Si", 0.6667, 0.1667, 0.4157], ["Si", 0.8333, 0.5, 0.4157], ["Si", 0.0, 0.8333, 0.4157], ["Si", 0.0, 0.3333, 0.4157], ["C", 1.0, 0.5, 0.4026], ["C", 0.1667, 0.8333, 0.4026], ["C", 0.0, 0.0, 0.4026], ["C", 0.1667, 0.3333, 0.4026], ["C", 0.3333, 0.6667, 0.4026], ["C", 0.3333, 0.1667, 0.4026], ["C", 0.5, 0.5, 0.4026], ["C", 0.6667, 0.8333, 0.4026], ["C", 0.5, 1.0, 0.4026], ["C", 0.6667, 0.3333, 0.4026], ["C", 0.8333, 0.6667, 0.4026], ["C", 0.8333, 0.1667, 0.4026], ["Si", 1.0, 0.5, 0.363], ["Si", 0.1667, 0.8333, 0.363], ["Si", 0.0, 0.0, 0.363], ["Si", 0.1667, 0.3333, 0.363], ["Si", 0.3333, 0.6667, 0.363], ["Si", 0.3333, 0.1667, 0.363], ["Si", 0.5, 0.5, 0.363], ["Si", 0.6667, 0.8333, 0.363], ["Si", 0.5, 1.0, 0.363], ["Si", 0.6667, 0.3333, 0.363], ["Si", 0.8333, 0.6667, 0.363], ["Si", 0.8333, 0.1667, 0.363], ["C", 0.1667, 0.6667, 0.3497], ["C", 0.3333, 0.0, 0.3497], ["C", 0.1667, 0.1667, 0.3497], ["C", 0.3333, 0.5, 0.3497], ["C", 0.5, 0.8333, 0.3497], ["C", 0.5, 0.3333, 0.3497], ["C", 0.6667, 0.6667, 0.3497], ["C", 0.8333, 0.0, 0.3497], ["C", 0.6667, 0.1667, 0.3497], ["C", 0.8333, 0.5, 0.3497], ["C", 0.0, 0.8333, 0.3497], ["C", 0.0, 0.3333, 0.3497], ["H", 0.1667, 0.6667, 0.3273], ["H", 0.3333, 0.0, 0.3273], ["H", 0.1667, 0.1667, 0.3273], ["H", 0.3333, 0.5, 0.3273], ["H", 0.5, 0.8333, 0.3273], ["H", 0.5, 0.3333, 0.3273], ["H", 0.6667, 0.6667, 0.3273], ["H", 0.8333, 0.0, 0.3273], ["H", 0.6667, 0.1667, 0.3273], ["H", 0.8333, 0.5, 0.3273], ["H", 0.0, 0.8333, 0.3273], ["H", 0.0, 0.3333, 0.3273], ["Si", 0.999, 0.5007, 0.999], ["Si", 0.165, 0.8329, 0.9995], ["Si", 0.9979, 0.9992, 0.9993], ["Si", 0.1682, 0.3341, 0.9985], ["Si", 0.3337, 0.6694, 0.0], ["Si", 0.3365, 0.1676, 0.0006], ["Si", 0.5036, 0.5002, 0.9992], ["Si", 0.662, 0.8331, 0.9987], ["Si", 0.4957, 0.9943, 0.0016], ["Si", 0.6675, 0.3325, 0.001], ["Si", 0.8328, 0.668, 0.9998], ["Si", 0.8326, 0.1652, 0.9995], ["C", 0.1659, 0.6672, 0.013], ["C", 0.331, 0.9994, 0.0135], ["C", 0.1677, 0.1673, 0.0123], ["C", 0.3352, 0.5008, 0.0118], ["C", 0.4983, 0.8315, 0.0143], ["C", 0.5009, 0.3342, 0.0136], ["C", 0.6653, 0.6669, 0.0128], ["C", 0.8317, 0.9987, 0.0129], ["C", 0.6646, 0.1641, 0.0132], ["C", 0.833, 0.5003, 0.0133], ["C", 0.0005, 0.8341, 0.0129], ["C", 0.0014, 0.3337, 0.0125], ["Si", 0.1663, 0.6668, 0.0524], ["Si", 0.3325, 0.9997, 0.0529], ["Si", 0.1665, 0.1668, 0.0522], ["Si", 0.3338, 0.5002, 0.0521], ["Si", 0.5, 0.8329, 0.0531], ["Si", 0.5003, 0.3339, 0.0529], ["Si", 0.6662, 0.6667, 0.0523], ["Si", 0.8329, 0.9996, 0.0522], ["Si", 0.6666, 0.1661, 0.0527], ["Si", 0.8335, 0.5002, 0.0526], ["Si", 0.0001, 0.8334, 0.0524], ["Si", 0.0005, 0.3334, 0.0521], ["C", 0.1667, 0.5, 0.0658], ["C", 0.3333, 0.8333, 0.0658], ["C", 0.1667, 1.0, 0.0658], ["C", 0.3333, 0.3333, 0.0658], ["C", 0.5, 0.6667, 0.0658], ["C", 0.5, 0.1667, 0.0658], ["C", 0.6667, 0.5, 0.0658], ["C", 0.8333, 0.8333, 0.0658], ["C", 0.6667, 1.0, 0.0658], ["C", 0.8333, 0.3333, 0.0658], ["C", 0.0, 0.6667, 0.0658], ["C", 0.0, 0.1667, 0.0658], ["Si", 0.1667, 0.5, 0.1054], ["Si", 0.3333, 0.8333, 0.1054], ["Si", 0.1667, 1.0, 0.1054], ["Si", 0.3333, 0.3333, 0.1054], ["Si", 0.5, 0.6667, 0.1054], ["Si", 0.5, 0.1667, 0.1054], ["Si", 0.6667, 0.5, 0.1054], ["Si", 0.8333, 0.8333, 0.1054], ["Si", 0.6667, 1.0, 0.1054], ["Si", 0.8333, 0.3333, 0.1054], ["Si", 0.0, 0.6667, 0.1054], ["Si", 0.0, 0.1667, 0.1054], ["C", 0.1667, 0.6667, 0.1187], ["C", 0.3333, 0.0, 0.1187], ["C", 0.1667, 0.1667, 0.1187], ["C", 0.3333, 0.5, 0.1187], ["C", 0.5, 0.8333, 0.1187], ["C", 0.5, 0.3333, 0.1187], ["C", 0.6667, 0.6667, 0.1187], ["C", 0.8333, 0.0, 0.1187], ["C", 0.6667, 0.1667, 0.1187], ["C", 0.8333, 0.5, 0.1187], ["C", 0.0, 0.8333, 0.1187], ["C", 0.0, 0.3333, 0.1187], ["Si", 0.1667, 0.6667, 0.1582], ["Si", 0.3333, 0.0, 0.1582], ["Si", 0.1667, 0.1667, 0.1582], ["Si", 0.3333, 0.5, 0.1582], ["Si", 0.5, 0.8333, 0.1582], ["Si", 0.5, 0.3333, 0.1582], ["Si", 0.6667, 0.6667, 0.1582], ["Si", 0.8333, 0.0, 0.1582], ["Si", 0.6667, 0.1667, 0.1582], ["Si", 0.8333, 0.5, 0.1582], ["Si", 0.0, 0.8333, 0.1582], ["Si", 0.0, 0.3333, 0.1582], ["C", 1.0, 0.5, 0.1712], ["C", 0.1667, 0.8333, 0.1712], ["C", 0.0, 0.0, 0.1712], ["C", 0.1667, 0.3333, 0.1712], ["C", 0.3333, 0.6667, 0.1712], ["C", 0.3333, 0.1667, 0.1712], ["C", 0.5, 0.5, 0.1712], ["C", 0.6667, 0.8333, 0.1712], ["C", 0.5, 1.0, 0.1712], ["C", 0.6667, 0.3333, 0.1712], ["C", 0.8333, 0.6667, 0.1712], ["C", 0.8333, 0.1667, 0.1712], ["Si", 1.0, 0.5, 0.2109], ["Si", 0.1667, 0.8333, 0.2109], ["Si", 0.0, 0.0, 0.2109], ["Si", 0.1667, 0.3333, 0.2109], ["Si", 0.3333, 0.6667, 0.2109], ["Si", 0.3333, 0.1667, 0.2109], ["Si", 0.5, 0.5, 0.2109], ["Si", 0.6667, 0.8333, 0.2109], ["Si", 0.5, 1.0, 0.2109], ["Si", 0.6667, 0.3333, 0.2109], ["Si", 0.8333, 0.6667, 0.2109], ["Si", 0.8333, 0.1667, 0.2109], ["C", 0.1667, 0.6667, 0.2241], ["C", 0.3333, 0.0, 0.2241], ["C", 0.1667, 0.1667, 0.2241], ["C", 0.3333, 0.5, 0.2241], ["C", 0.5, 0.8333, 0.2241], ["C", 0.5, 0.3333, 0.2241], ["C", 0.6667, 0.6667, 0.2241], ["C", 0.8333, 0.0, 0.2241], ["C", 0.6667, 0.1667, 0.2241], ["C", 0.8333, 0.5, 0.2241], ["C", 0.0, 0.8333, 0.2241], ["C", 0.0, 0.3333, 0.2241], ["H", 0.1667, 0.6667, 0.2465], ["H", 0.3333, 0.0, 0.2465], ["H", 0.1667, 0.1667, 0.2465], ["H", 0.3333, 0.5, 0.2465], ["H", 0.5, 0.8333, 0.2465], ["H", 0.5, 0.3333, 0.2465], ["H", 0.6667, 0.6667, 0.2465], ["H", 0.8333, 0.0, 0.2465], ["H", 0.6667, 0.1667, 0.2465], ["H", 0.8333, 0.5, 0.2465], ["H", 0.0, 0.8333, 0.2465], ["H", 0.0, 0.3333, 0.2465], ["O", 0.3347, 0.6802, 0.9657], ["O", 0.9522, 0.9619, 0.8948], ["Ti", 0.9519, 0.1377, 0.8868], ["Ca", 0.9914, 0.7744, 0.6319], ["O", 0.5786, 0.7496, 0.7853], ["O", 0.9823, 0.3704, 0.6696], ["Ti", 0.0957, 0.343, 0.6919], ["Ti", 0.0766, 0.0804, 0.7095], ["Ca", 0.4389, 0.1542, 0.8876], ["Ca", 0.1689, 0.5046, 0.6346], ["Ca", 0.5072, 0.917, 0.7713], ["O", 0.2933, 0.6933, 0.7908], ["Ti", 0.2131, 0.3407, 0.7544], ["O", 0.3123, 0.8003, 0.6808], ["O", 0.2649, 0.4579, 0.6755], ["O", 0.6482, 0.8299, 0.9653], ["O", 0.6595, 0.3283, 0.9666], ["O", 0.811, 0.151, 0.9047], ["O", 0.1794, 0.8379, 0.9645], ["O", 0.8407, 0.4401, 0.7488], ["O", 0.0679, 0.7615, 0.8765], ["Ca", 0.991, 0.3335, 0.9384], ["O", 0.3915, 0.9763, 0.9171], ["O", 0.1065, 0.3518, 0.7834], ["Ca", 0.424, 0.6764, 0.6949], ["Ca", 0.0976, 0.5598, 0.7628], ["Ca", 0.8753, 0.1947, 0.7624], ["O", 0.9977, 0.9985, 0.9654], ["O", 0.5152, 0.2886, 0.8029], ["O", 0.8162, 0.8021, 0.6566], ["O", 0.3932, 0.239, 0.6561], ["O", 0.35, 0.205, 0.6056], ["O", 0.1761, 0.337, 0.9639], ["Ca", 0.454, 0.3544, 0.6952], ["Ca", 0.3432, 0.5218, 0.936], ["Ca", 0.3946, 0.8628, 0.6354], ["O", 0.4985, 0.5089, 0.6076], ["O", 0.3371, 0.6722, 0.6084], ["O", 0.5604, 0.577, 0.7142], ["Ca", 0.8159, 0.347, 0.6378], ["Ti", 0.6992, 0.303, 0.7239], ["Ca", 0.1648, 0.1426, 0.9368], ["O", 0.3927, 0.5058, 0.8242], ["O", 0.6657, 0.8245, 0.6072], ["O", 0.2383, 0.1866, 0.7676], ["O", 0.683, 0.1351, 0.7904], ["O", 0.5279, 0.0272, 0.6078], ["O", 0.0022, 0.997, 0.6098], ["Ti", 0.3998, 0.6084, 0.7938], ["Ti", 0.9015, 0.7783, 0.8794], ["O", 0.7861, 0.6636, 0.9052], ["O", 0.383, 0.5114, 0.7581], ["Ca", 0.7428, 0.973, 0.7026], ["O", 0.9914, 0.5126, 0.6097], ["O", 0.9466, 0.2071, 0.8529], ["O", 0.1212, 0.5565, 0.8538], ["O", 0.1642, 0.3321, 0.6088], ["Ti", 0.5004, 0.3243, 0.9436], ["Ti", 0.646, 0.6936, 0.637], ["O", 0.0074, 0.1278, 0.6777], ["Ca", 0.7795, 0.6277, 0.6896], ["O", 0.0058, 0.6922, 0.6758], ["O", 0.3588, 0.0141, 0.7722], ["O", 0.8268, 0.1669, 0.9658], ["Ti", 0.8283, 0.5998, 0.762], ["Ti", 0.1217, 0.6269, 0.8882], ["Ca", 0.6269, 0.5367, 0.8232], ["O", 0.8325, 0.6749, 0.9662], ["O", 0.5969, 0.5168, 0.6554], ["O", 0.7983, 0.4212, 0.8263], ["Ti", 0.4169, 0.1998, 0.7707], ["Ti", 0.3225, 0.8362, 0.9436], ["Ti", 0.159, 0.7919, 0.6977], ["O", 0.4751, 0.9716, 0.9677], ["O", 0.9632, 0.4818, 0.9035], ["O", 0.8274, 0.7137, 0.8449], ["Ca", 0.832, 0.5206, 0.9368], ["O", 0.9857, 0.6963, 0.7839], ["O", 0.354, 0.1768, 0.9657], ["O", 0.5756, 0.795, 0.6597], ["O", 0.1089, 0.2735, 0.9045], ["O", 0.7253, 0.1487, 0.7243], ["O", 0.5848, 0.1693, 0.8511], ["O", 0.1469, 0.7309, 0.733], ["O", 0.5814, 0.8189, 0.7325], ["Ca", 0.1457, 0.3824, 0.8341], ["O", 0.5192, 0.2666, 0.7372], ["O", 0.94, 0.0457, 0.7346], ["O", 0.379, 0.3028, 0.9156], ["O", 0.6574, 0.5566, 0.7757], ["O", 0.2235, 0.2619, 0.7161], ["Ca", 0.1264, 0.9051, 0.7583], ["O", 0.6227, 0.3029, 0.915], ["Ti", 0.503, 0.3556, 0.6279], ["Ca", 0.8145, 0.8353, 0.9396], ["Ca", 0.1779, 0.1715, 0.6357], ["O", 0.6471, 0.3392, 0.6086], ["O", 0.8384, 0.1879, 0.6094], ["Ca", 0.997, 0.6507, 0.8303], ["Ti", 0.6506, 0.2416, 0.817], ["O", 0.8188, 0.7262, 0.7371], ["O", 0.5049, 0.4837, 0.9636], ["O", 0.7014, 0.3782, 0.6913], ["O", 0.7948, 0.6574, 0.6081], ["O", 0.2671, 0.6784, 0.9139], ["O", 0.9934, 0.5025, 0.9654], ["Ca", 0.6417, 0.1166, 0.9377], ["Ca", 0.8253, 0.0083, 0.6334], ["O", 0.0883, 0.3878, 0.7304], ["Ti", 0.6114, 0.6728, 0.7466], ["Ca", 0.8045, 0.3124, 0.8735], ["O", 0.1507, 0.9609, 0.7096], ["O", 0.1948, 0.8508, 0.6094]]}, "structure_after_r2scan": {"lattice_angstrom": [[9.228, 5.328, 0.0], [-9.228, 5.328, 0.0], [0.0, 0.0, 47.755]], "sites_fractional": [["Si", 0.0004, 0.5057, 0.575], ["Si", 0.1758, 0.8385, 0.5754], ["Si", 0.0011, 0.9998, 0.575], ["Si", 0.1654, 0.3351, 0.5744], ["Si", 0.334, 0.6684, 0.5743], ["Si", 0.3353, 0.1721, 0.5713], ["Si", 0.4979, 0.5031, 0.5725], ["Si", 0.6638, 0.8325, 0.5731], ["Si", 0.507, 0.0074, 0.5748], ["Si", 0.6644, 0.3351, 0.5727], ["Si", 0.8248, 0.6653, 0.5744], ["Si", 0.8352, 0.1753, 0.5749], ["C", 0.1679, 0.6696, 0.5612], ["C", 0.3374, 0.0048, 0.5609], ["C", 0.1643, 0.167, 0.5608], ["C", 0.3318, 0.5009, 0.5607], ["C", 0.5, 0.8361, 0.561], ["C", 0.5016, 0.3385, 0.5594], ["C", 0.6642, 0.6681, 0.5598], ["C", 0.8339, 0.0033, 0.5624], ["C", 0.6696, 0.1722, 0.5604], ["C", 0.8321, 0.5025, 0.5615], ["C", 0.0003, 0.8321, 0.5627], ["C", 0.0011, 0.3386, 0.5612], ["Si", 0.1667, 0.667, 0.5216], ["Si", 0.334, 0.0002, 0.5213], ["Si", 0.1655, 0.1663, 0.5212], ["Si", 0.3327, 0.5001, 0.5212], ["Si", 0.4997, 0.8337, 0.5214], ["Si", 0.5006, 0.3344, 0.5204], ["Si", 0.6661, 0.6667, 0.5207], ["Si", 0.8335, 0.0009, 0.5218], ["Si", 0.6673, 0.1676, 0.5211], ["Si", 0.8333, 0.5004, 0.5214], ["Si", 0.0002, 0.8327, 0.522], ["Si", 0.0002, 0.3345, 0.5216], ["C", 0.1667, 0.5, 0.5081], ["C", 0.3333, 0.8333, 0.5081], ["C", 0.1667, 1.0, 0.5081], ["C", 0.3333, 0.3333, 0.5081], ["C", 0.5, 0.6667, 0.5081], ["C", 0.5, 0.1667, 0.5081], ["C", 0.6667, 0.5, 0.5081], ["C", 0.8333, 0.8333, 0.5081], ["C", 0.6667, 1.0, 0.5081], ["C", 0.8333, 0.3333, 0.5081], ["C", 0.0, 0.6667, 0.5081], ["C", 0.0, 0.1667, 0.5081], ["Si", 0.1667, 0.5, 0.4684], ["Si", 0.3333, 0.8333, 0.4684], ["Si", 0.1667, 1.0, 0.4684], ["Si", 0.3333, 0.3333, 0.4684], ["Si", 0.5, 0.6667, 0.4684], ["Si", 0.5, 0.1667, 0.4684], ["Si", 0.6667, 0.5, 0.4684], ["Si", 0.8333, 0.8333, 0.4684], ["Si", 0.6667, 1.0, 0.4684], ["Si", 0.8333, 0.3333, 0.4684], ["Si", 0.0, 0.6667, 0.4684], ["Si", 0.0, 0.1667, 0.4684], ["C", 0.1667, 0.6667, 0.4552], ["C", 0.3333, 0.0, 0.4552], ["C", 0.1667, 0.1667, 0.4552], ["C", 0.3333, 0.5, 0.4552], ["C", 0.5, 0.8333, 0.4552], ["C", 0.5, 0.3333, 0.4552], ["C", 0.6667, 0.6667, 0.4552], ["C", 0.8333, 0.0, 0.4552], ["C", 0.6667, 0.1667, 0.4552], ["C", 0.8333, 0.5, 0.4552], ["C", 0.0, 0.8333, 0.4552], ["C", 0.0, 0.3333, 0.4552], ["Si", 0.1667, 0.6667, 0.4157], ["Si", 0.3333, 0.0, 0.4157], ["Si", 0.1667, 0.1667, 0.4157], ["Si", 0.3333, 0.5, 0.4157], ["Si", 0.5, 0.8333, 0.4157], ["Si", 0.5, 0.3333, 0.4157], ["Si", 0.6667, 0.6667, 0.4157], ["Si", 0.8333, 0.0, 0.4157], ["Si", 0.6667, 0.1667, 0.4157], ["Si", 0.8333, 0.5, 0.4157], ["Si", 0.0, 0.8333, 0.4157], ["Si", 0.0, 0.3333, 0.4157], ["C", 1.0, 0.5, 0.4026], ["C", 0.1667, 0.8333, 0.4026], ["C", 0.0, 0.0, 0.4026], ["C", 0.1667, 0.3333, 0.4026], ["C", 0.3333, 0.6667, 0.4026], ["C", 0.3333, 0.1667, 0.4026], ["C", 0.5, 0.5, 0.4026], ["C", 0.6667, 0.8333, 0.4026], ["C", 0.5, 1.0, 0.4026], ["C", 0.6667, 0.3333, 0.4026], ["C", 0.8333, 0.6667, 0.4026], ["C", 0.8333, 0.1667, 0.4026], ["Si", 1.0, 0.5, 0.363], ["Si", 0.1667, 0.8333, 0.363], ["Si", 0.0, 0.0, 0.363], ["Si", 0.1667, 0.3333, 0.363], ["Si", 0.3333, 0.6667, 0.363], ["Si", 0.3333, 0.1667, 0.363], ["Si", 0.5, 0.5, 0.363], ["Si", 0.6667, 0.8333, 0.363], ["Si", 0.5, 1.0, 0.363], ["Si", 0.6667, 0.3333, 0.363], ["Si", 0.8333, 0.6667, 0.363], ["Si", 0.8333, 0.1667, 0.363], ["C", 0.1667, 0.6667, 0.3497], ["C", 0.3333, 0.0, 0.3497], ["C", 0.1667, 0.1667, 0.3497], ["C", 0.3333, 0.5, 0.3497], ["C", 0.5, 0.8333, 0.3497], ["C", 0.5, 0.3333, 0.3497], ["C", 0.6667, 0.6667, 0.3497], ["C", 0.8333, 0.0, 0.3497], ["C", 0.6667, 0.1667, 0.3497], ["C", 0.8333, 0.5, 0.3497], ["C", 0.0, 0.8333, 0.3497], ["C", 0.0, 0.3333, 0.3497], ["H", 0.1667, 0.6667, 0.3273], ["H", 0.3333, 0.0, 0.3273], ["H", 0.1667, 0.1667, 0.3273], ["H", 0.3333, 0.5, 0.3273], ["H", 0.5, 0.8333, 0.3273], ["H", 0.5, 0.3333, 0.3273], ["H", 0.6667, 0.6667, 0.3273], ["H", 0.8333, 0.0, 0.3273], ["H", 0.6667, 0.1667, 0.3273], ["H", 0.8333, 0.5, 0.3273], ["H", 0.0, 0.8333, 0.3273], ["H", 0.0, 0.3333, 0.3273], ["Si", 0.9993, 0.4968, 0.9989], ["Si", 0.1641, 0.8299, 0.0], ["Si", 0.9965, 0.9956, 0.999], ["Si", 0.1679, 0.3317, 0.9985], ["Si", 0.3333, 0.6671, 0.0006], ["Si", 0.3364, 0.1646, 0.0011], ["Si", 0.5039, 0.4969, 0.9996], ["Si", 0.662, 0.83, 0.9986], ["Si", 0.4944, 0.9912, 0.002], ["Si", 0.667, 0.3296, 0.0011], ["Si", 0.8328, 0.6648, 0.9997], ["Si", 0.8323, 0.1625, 0.9995], ["C", 0.1652, 0.6643, 0.0129], ["C", 0.3303, 0.9967, 0.0136], ["C", 0.1671, 0.1645, 0.0118], ["C", 0.3353, 0.4985, 0.0116], ["C", 0.4988, 0.8293, 0.0143], ["C", 0.5008, 0.3314, 0.0137], ["C", 0.6657, 0.6645, 0.0126], ["C", 0.8312, 0.9961, 0.0126], ["C", 0.6641, 0.1614, 0.013], ["C", 0.8333, 0.4976, 0.0129], ["C", 0.9996, 0.8315, 0.0128], ["C", 0.0011, 0.3308, 0.0124], ["Si", 0.166, 0.6662, 0.0525], ["Si", 0.3322, 0.9992, 0.0531], ["Si", 0.1662, 0.1662, 0.0522], ["Si", 0.3338, 0.4998, 0.0522], ["Si", 0.5002, 0.8325, 0.0531], ["Si", 0.5003, 0.3335, 0.053], ["Si", 0.6662, 0.6663, 0.0523], ["Si", 0.8328, 0.999, 0.0522], ["Si", 0.6664, 0.1656, 0.0527], ["Si", 0.8335, 0.4997, 0.0525], ["Si", 0.9999, 0.833, 0.0524], ["Si", 0.0004, 0.3328, 0.0521], ["C", 0.1667, 0.5, 0.0658], ["C", 0.3333, 0.8333, 0.0658], ["C", 0.1667, 1.0, 0.0658], ["C", 0.3333, 0.3333, 0.0658], ["C", 0.5, 0.6667, 0.0658], ["C", 0.5, 0.1667, 0.0658], ["C", 0.6667, 0.5, 0.0658], ["C", 0.8333, 0.8333, 0.0658], ["C", 0.6667, 1.0, 0.0658], ["C", 0.8333, 0.3333, 0.0658], ["C", 0.0, 0.6667, 0.0658], ["C", 0.0, 0.1667, 0.0658], ["Si", 0.1667, 0.5, 0.1054], ["Si", 0.3333, 0.8333, 0.1054], ["Si", 0.1667, 1.0, 0.1054], ["Si", 0.3333, 0.3333, 0.1054], ["Si", 0.5, 0.6667, 0.1054], ["Si", 0.5, 0.1667, 0.1054], ["Si", 0.6667, 0.5, 0.1054], ["Si", 0.8333, 0.8333, 0.1054], ["Si", 0.6667, 1.0, 0.1054], ["Si", 0.8333, 0.3333, 0.1054], ["Si", 0.0, 0.6667, 0.1054], ["Si", 0.0, 0.1667, 0.1054], ["C", 0.1667, 0.6667, 0.1187], ["C", 0.3333, 0.0, 0.1187], ["C", 0.1667, 0.1667, 0.1187], ["C", 0.3333, 0.5, 0.1187], ["C", 0.5, 0.8333, 0.1187], ["C", 0.5, 0.3333, 0.1187], ["C", 0.6667, 0.6667, 0.1187], ["C", 0.8333, 0.0, 0.1187], ["C", 0.6667, 0.1667, 0.1187], ["C", 0.8333, 0.5, 0.1187], ["C", 0.0, 0.8333, 0.1187], ["C", 0.0, 0.3333, 0.1187], ["Si", 0.1667, 0.6667, 0.1582], ["Si", 0.3333, 0.0, 0.1582], ["Si", 0.1667, 0.1667, 0.1582], ["Si", 0.3333, 0.5, 0.1582], ["Si", 0.5, 0.8333, 0.1582], ["Si", 0.5, 0.3333, 0.1582], ["Si", 0.6667, 0.6667, 0.1582], ["Si", 0.8333, 0.0, 0.1582], ["Si", 0.6667, 0.1667, 0.1582], ["Si", 0.8333, 0.5, 0.1582], ["Si", 0.0, 0.8333, 0.1582], ["Si", 0.0, 0.3333, 0.1582], ["C", 1.0, 0.5, 0.1712], ["C", 0.1667, 0.8333, 0.1712], ["C", 0.0, 0.0, 0.1712], ["C", 0.1667, 0.3333, 0.1712], ["C", 0.3333, 0.6667, 0.1712], ["C", 0.3333, 0.1667, 0.1712], ["C", 0.5, 0.5, 0.1712], ["C", 0.6667, 0.8333, 0.1712], ["C", 0.5, 1.0, 0.1712], ["C", 0.6667, 0.3333, 0.1712], ["C", 0.8333, 0.6667, 0.1712], ["C", 0.8333, 0.1667, 0.1712], ["Si", 1.0, 0.5, 0.2109], ["Si", 0.1667, 0.8333, 0.2109], ["Si", 0.0, 0.0, 0.2109], ["Si", 0.1667, 0.3333, 0.2109], ["Si", 0.3333, 0.6667, 0.2109], ["Si", 0.3333, 0.1667, 0.2109], ["Si", 0.5, 0.5, 0.2109], ["Si", 0.6667, 0.8333, 0.2109], ["Si", 0.5, 1.0, 0.2109], ["Si", 0.6667, 0.3333, 0.2109], ["Si", 0.8333, 0.6667, 0.2109], ["Si", 0.8333, 0.1667, 0.2109], ["C", 0.1667, 0.6667, 0.2241], ["C", 0.3333, 0.0, 0.2241], ["C", 0.1667, 0.1667, 0.2241], ["C", 0.3333, 0.5, 0.2241], ["C", 0.5, 0.8333, 0.2241], ["C", 0.5, 0.3333, 0.2241], ["C", 0.6667, 0.6667, 0.2241], ["C", 0.8333, 0.0, 0.2241], ["C", 0.6667, 0.1667, 0.2241], ["C", 0.8333, 0.5, 0.2241], ["C", 0.0, 0.8333, 0.2241], ["C", 0.0, 0.3333, 0.2241], ["H", 0.1667, 0.6667, 0.2465], ["H", 0.3333, 0.0, 0.2465], ["H", 0.1667, 0.1667, 0.2465], ["H", 0.3333, 0.5, 0.2465], ["H", 0.5, 0.8333, 0.2465], ["H", 0.5, 0.3333, 0.2465], ["H", 0.6667, 0.6667, 0.2465], ["H", 0.8333, 0.0, 0.2465], ["H", 0.6667, 0.1667, 0.2465], ["H", 0.8333, 0.5, 0.2465], ["H", 0.0, 0.8333, 0.2465], ["H", 0.0, 0.3333, 0.2465], ["O", 0.3336, 0.6772, 0.966], ["O", 0.9124, 0.922, 0.8884], ["Ti", 0.9297, 0.1073, 0.8851], ["Ca", 0.9947, 0.7786, 0.6316], ["O", 0.5672, 0.6913, 0.784], ["O", 0.9729, 0.3429, 0.6695], ["Ti", 0.0809, 0.3, 0.6896], ["Ti", 0.075, 0.0351, 0.7048], ["Ca", 0.4315, 0.1361, 0.8884], ["Ca", 0.1681, 0.5032, 0.6354], ["Ca", 0.4952, 0.8591, 0.7712], ["O", 0.2833, 0.6358, 0.7877], ["Ti", 0.1975, 0.2797, 0.7527], ["O", 0.2808, 0.7221, 0.6769], ["O", 0.2508, 0.4083, 0.673], ["O", 0.6482, 0.824, 0.9649], ["O", 0.6593, 0.3233, 0.9663], ["O", 0.7976, 0.1271, 0.9046], ["O", 0.1756, 0.8328, 0.9647], ["O", 0.8281, 0.3793, 0.7486], ["O", 0.0529, 0.7347, 0.875], ["Ca", 0.9922, 0.3206, 0.9377], ["O", 0.3867, 0.9586, 0.9166], ["O", 0.0917, 0.2934, 0.7817], ["Ca", 0.4189, 0.6251, 0.6915], ["Ca", 0.0875, 0.5067, 0.76], ["Ca", 0.8615, 0.1371, 0.76], ["O", 0.9941, 0.9921, 0.9648], ["O", 0.5002, 0.223, 0.8006], ["O", 0.8171, 0.7891, 0.6596], ["O", 0.3941, 0.2197, 0.6551], ["O", 0.349, 0.2012, 0.6051], ["O", 0.1785, 0.3351, 0.9635], ["Ca", 0.4523, 0.3066, 0.6957], ["Ca", 0.3544, 0.5265, 0.9377], ["Ca", 0.3901, 0.8526, 0.6346], ["O", 0.5019, 0.5044, 0.6079], ["O", 0.3351, 0.6654, 0.6083], ["O", 0.5515, 0.5289, 0.7138], ["Ca", 0.8212, 0.3499, 0.637], ["Ti", 0.6963, 0.2517, 0.7214], ["Ca", 0.1684, 0.1423, 0.9384], ["O", 0.3772, 0.449, 0.8223], ["O", 0.6637, 0.8173, 0.6078], ["O", 0.2303, 0.1287, 0.7656], ["O", 0.6707, 0.0782, 0.7896], ["O", 0.5277, 0.0196, 0.6081], ["O", 0.0027, 0.9949, 0.61], ["Ti", 0.3868, 0.5475, 0.7912], ["Ti", 0.879, 0.7394, 0.8778], ["O", 0.7773, 0.6381, 0.9061], ["O", 0.3676, 0.4492, 0.7565], ["Ca", 0.738, 0.9127, 0.6971], ["O", 0.9944, 0.5104, 0.6095], ["O", 0.9252, 0.1872, 0.8521], ["O", 0.121, 0.536, 0.8529], ["O", 0.1644, 0.333, 0.6086], ["Ti", 0.5015, 0.318, 0.9439], ["Ti", 0.6521, 0.6821, 0.636], ["O", 0.9997, 0.096, 0.6757], ["Ca", 0.7712, 0.5903, 0.6881], ["O", 0.9842, 0.6389, 0.6702], ["O", 0.338, 0.9459, 0.7679], ["O", 0.8275, 0.1637, 0.9657], ["Ti", 0.8202, 0.5444, 0.7606], ["Ti", 0.1167, 0.6072, 0.8874], ["Ca", 0.609, 0.4737, 0.8217], ["O", 0.8326, 0.6677, 0.966], ["O", 0.595, 0.5032, 0.6554], ["O", 0.7831, 0.376, 0.8237], ["Ti", 0.4047, 0.1337, 0.7681], ["Ti", 0.3175, 0.827, 0.9448], ["Ti", 0.1325, 0.7271, 0.6934], ["O", 0.4685, 0.9655, 0.9679], ["O", 0.9582, 0.4618, 0.9029], ["O", 0.8, 0.6516, 0.8444], ["Ca", 0.8346, 0.509, 0.9379], ["O", 0.9765, 0.6453, 0.7824], ["O", 0.356, 0.1729, 0.9658], ["O", 0.574, 0.7742, 0.6606], ["O", 0.0912, 0.2333, 0.9027], ["O", 0.7315, 0.104, 0.7191], ["O", 0.5731, 0.1352, 0.8509], ["O", 0.0969, 0.6616, 0.7288], ["O", 0.5815, 0.7742, 0.7317], ["Ca", 0.133, 0.3517, 0.8348], ["O", 0.5132, 0.2028, 0.7353], ["O", 0.9494, 0.9933, 0.7324], ["O", 0.3816, 0.2966, 0.9155], ["O", 0.6501, 0.5018, 0.7745], ["O", 0.2203, 0.2112, 0.7142], ["Ca", 0.1014, 0.8519, 0.7535], ["O", 0.6214, 0.2846, 0.9141], ["Ti", 0.5015, 0.3438, 0.6271], ["Ca", 0.8121, 0.8235, 0.9393], ["Ca", 0.1803, 0.1753, 0.6348], ["O", 0.649, 0.3358, 0.6083], ["O", 0.8382, 0.1879, 0.6092], ["Ca", 0.9798, 0.6087, 0.8297], ["Ti", 0.6426, 0.1904, 0.8164], ["O", 0.8115, 0.6764, 0.7365], ["O", 0.5057, 0.4771, 0.9639], ["O", 0.6958, 0.3413, 0.6906], ["O", 0.7967, 0.6579, 0.6088], ["O", 0.2588, 0.6591, 0.9134], ["O", 0.9967, 0.4935, 0.965], ["Ca", 0.6384, 0.102, 0.9385], ["Ca", 0.8243, 0.0082, 0.6316], ["O", 0.0775, 0.3329, 0.729], ["Ti", 0.6097, 0.628, 0.7456], ["Ca", 0.7849, 0.2885, 0.8755], ["O", 0.1436, 0.9084, 0.7025], ["O", 0.1957, 0.8467, 0.6095]]}, "definitions": "The barrier for holes is the channel's valence edge less the insulator's, and that for electrons is the insulator's conduction edge less the channel's. By our own rule, the glass's valence edge passes over one filled level for every 20 anions, which in oxides usually puts it 0.2 to 0.7 eV under the highest, and with nitrogen can put it further. Its conduction edge passes over up to as many empty levels that are spread over fewer than ten atoms.", "run_times": ["r²SCAN and HSE06 on the channel's crystal (8 atoms): 8 s on 16 vCPUs (Intel Xeon).", "melt, quench and vibrations of the glass with PET-MAD, 6 runs (108 atoms): 1,828 to 1,943 s each on 4 vCPUs (AMD EPYC).", "r²SCAN relaxation of the glass in the DFT code, 6 runs (108 atoms): 170 to 753 s each on 16 vCPUs (AMD EPYC, Intel Xeon).", "levels of the glass in the DFT code, once with HSE06 and twice with dielectric-dependent PBE0, 6 runs (108 atoms): 351 to 775 s each on 16 vCPUs (AMD EPYC, Intel Xeon).", "melt and quench of the insulator on the channel with PET-MAD, 10 runs (281 atoms): 707 to 1,510 s each on 16 vCPUs (AMD EPYC, Intel Xeon).", "r²SCAN relaxation of the stack in the DFT code, 10 runs (377 atoms): 262 to 895 s each on 16 vCPUs (AMD EPYC, Intel Xeon)."]}